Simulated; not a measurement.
{"formula": "Nd2MgSnO6", "space_group": "P2_1/c", "property": "relaxed structure and formation energy", "method": {"name": "r²SCAN", "program": "our DFT code", "known_error": "On compounds of trivalent lanthanides with 4f in the core in our tests, it missed measured volumes by 1.5% and five formation enthalpies by 0.1 eV per atom on average. Its competing phases and elements may have used any of our builds. Put on one zero, their energies agreed within 0.13 meV per atom in nine of ten, but about one magnetic run in fifty ended in another state."}, "notes": ["A learned potential took the relaxation's first steps, and DFT finished it. No distortion of lower symmetry was looked for, except any that an order of spins or orbitals brings, so the crystal may be unstable against one.", "The values with spin–orbit coupling rest on a further run, with no atom moved. All the others leave it out.", "The hull is built from a list of measured and predicted phases of these elements, in the same method. Most of those were relaxed by a learned potential and then loosely by DFT, which in a few left the potential's cell as it was.", "A label such as O1 counts that element's sites, in the structure's order.", "Our list of phases has no other structure of this formula, so none was compared.", "Nd is calculated as trivalent, with its 4f electrons held in the core, so their moment and levels are left out. Its PAW file is pslibrary's, regenerated with an added f projector that was set by agreement with VASP.", "Holding 4f in the core leaves false steps in formation energy from one lanthanide to the next. In our tests against measurement, and relative to La₂O₃, the sesquioxides in plain r²SCAN are bound too weakly by 0.4 eV for each Pr, 0.25 for Nd and 0.1 for Sm, and too strongly by up to 0.1 for Tb to Er and 0.2 for Tm. Gd's and Lu's, with 4f in the valence, are 0.15 and 0.2 too weak on that scale. The steps are smaller in alloys. The energy above the hull mostly cancels these steps. A frozen 4f shell overstates the lanthanides' contraction. In our r²SCAN tests against measured cells, insulators' volumes were typically 2% too large with Pr or Nd and 1 to 2% too small with Dy to Tm, against 0.5% too large with Y, La or Lu.", "The gap in r²SCAN is usually too narrow, but the 4f levels that are left out, above all Pr's and Tb's, can really lie inside a wide gap, and make the real one narrower still.", "Its values with spin–orbit coupling are our DFT code's without it, plus the changes that VASP finds in r²SCAN, since our DFT code can't add it with our PAW files that hold 4f electrons in the core."], "values": {"formation_energy_eV_per_atom": -3.036, "energy_above_hull_meV_per_atom": 0, "band_gap_eV": 4.93, "gap_is_direct": false, "least_direct_gap_eV": 5.01, "density_g_per_cm3": 6.92, "volume_Å3_per_atom": 12.65, "magnetic_order_without_4f_moments": "none", "formation_energy_with_spin_orbit_eV_per_atom": -3.029, "band_gap_with_spin_orbit_eV": 4.92, "least_direct_gap_with_spin_orbit_eV": 4.99, "dimensions_of_bonding": 3, "is_polar": false, "nearest_neighbours_Å": {"Sn–O": 2.06, "Mg–O": 2.08, "Nd–O": 2.35}, "neighbours": {"Nd": "8 O at 2.35 to 2.84 Å [1 more O at 3.29 Å]", "Mg": "6 O (2 at 2.08, 2 at 2.09 and 2 at 2.10 Å) [MgO₆ octahedron]", "Sn": "6 O (4 at 2.06 and 2 at 2.07 Å) [SnO₆ octahedron]", "O1": "1 Sn at 2.06 Å, 1 Mg at 2.10 Å and 3 Nd (1 at 2.39, 1 at 2.62 and 1 at 2.81 Å)", "O2": "1 Sn at 2.07 Å, 1 Mg at 2.08 Å and 3 Nd (1 at 2.38, 1 at 2.61 and 1 at 2.84 Å)", "O3": "1 Sn at 2.06 Å, 1 Mg at 2.09 Å and 2 Nd at 2.35 and 2.44 Å"}, "shortest_distances_of_other_pairs_Å": {"Nd–Mg": 3.23, "Nd–Sn": 3.24, "Nd–Nd": 3.87, "Mg–Sn": 3.97}, "lowest_mixture_of_other_formulas": [{"formula": "Nd2Sn2O7", "space_group": "Fd-3m", "share_of_atoms": 0.55, "formation_energy_eV_per_atom": -2.786, "structure_is_from": "the Materials Project"}, {"formula": "Nd2O3", "space_group": "Ia-3", "share_of_atoms": 0.25, "formation_energy_eV_per_atom": -3.616, "structure_is_from": "the Materials Project"}, {"formula": "MgO", "space_group": "Fm-3m", "share_of_atoms": 0.2, "formation_energy_eV_per_atom": -2.973, "structure_is_from": "the Materials Project"}], "energy_above_that_mixture_meV_per_atom": -5}, "structure": {"cell": {"a": 5.538, "b": 5.748, "c": 9.663, "beta": 124.67}, "sites": [["Nd", "4e", 0.2337, 0.056, 0.7494], ["Mg", "2a", 0, 0, 0], ["Sn", "2d", 0.5, 0, 0.5], ["O", "4e", 0.1494, 0.2003, 0.4471], ["O", "4e", 0.2464, 0.7045, 0.4453], ["O", "4e", 0.3533, 0.0347, 0.2514]], "relaxed_in": "r²SCAN", "before_relaxation": {"source": "a calculated one from the Open Quantum Materials Database", "space_group": "P2_1/c", "cell": {"a": 5.526, "b": 5.74, "c": 9.649, "beta": 124.63}, "sites": [["Nd", "4e", 0.2333, 0.0564, 0.7496], ["Mg", "2a", 0, 0, 0], ["Sn", "2d", 0.5, 0, 0.5], ["O", "4e", 0.1454, 0.2011, 0.4458], ["O", "4e", 0.2457, 0.702, 0.445], ["O", "4e", 0.3537, 0.0352, 0.2497]]}}, "notes_on_the_results": {"notes": ["Through its 8 O, Nd shares faces with 1 Mg and 1 Sn, edges with 4 Nd, 2 Mg and 2 Sn, and corners with 6 Nd, 1 Mg and 1 Sn. Through its 6 O, Mg shares faces with 2 Nd, edges with 4 Nd, and corners with 2 Nd and 6 Sn. Through its 6 O, Sn shares faces with 2 Nd, edges with 4 Nd, and corners with 2 Nd and 6 Mg.", "The formation energy is relative to double hcp Nd, hcp Mg, grey Sn and O₂ molecules.", "No moments survive from a start with parallel spins.", "The band gap is indirect, from the zone-boundary point k = (0.5, 0, 0) to Γ. The least direct gap lies at Γ. Here k is in the reciprocal axes of the conventional cell.", "In VASP's r²SCAN, the gap with spin–orbit coupling is 4.90 eV, against 4.91 eV without it."]}, "run_times": {"relaxation_and_ground_state": ["The learned potential PET-OMat, first guess at the structure, which DFT may not use (20 atoms): 8 s on 4 vCPUs (AMD EPYC).", "Our DFT code, r²SCAN single point (20 atoms, 36 k-points, spin-polarised): 19 s on 4 vCPUs (AMD EPYC).", "Our DFT code, r²SCAN single point (20 atoms, 150 k-points): 9 s on 16 vCPUs (AMD EPYC).", "Our DFT code, r²SCAN relaxation (20 atoms, 36 k-points, 6 steps): 7 s on 16 vCPUs (AMD EPYC).", "Our DFT code, r²SCAN single point with band energies (20 atoms, 36 k-points, bands at 92 k-points): 10 s on 16 vCPUs (AMD EPYC).", "Our DFT code, r²SCAN single point with band energies (20 atoms, 36 k-points, bands at 15 k-points): 15 s on 4 vCPUs (AMD EPYC)."]}}